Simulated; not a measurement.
{"reaction": "Zn(OMe)2 + NH3 → Zn(NH2)(OMe) + MeOH", "what": "Exchange of OMe in dimethoxozinc with NH3, in the gas", "ligands": {"OMe": "methoxo", "NH2": "amido"}, "about": "Each species is calculated as one uncharged molecule in vacuum, in its lowest form found, whatever its form in a real solid, liquid or vapour. Molecules are chosen to fill series, and some have never been made.", "series": ["Exchange of OMe in M(OMe)2 with NH3, in the gas", "Exchange of X in ZnX2 with NH3, in the gas", "Exchange of OMe in Zn(OMe)2 with a co-reactant, in the gas"], "method": {"program": "The DFT code, in Gaussian basis sets, with all electrons and scalar relativity (X2C).", "structures": "Shapes, conformers and spins were searched with the learned potential OrbMol-v2. The lowest few of each spin were then relaxed in PBE0-D3(BJ), which also gave the harmonic vibrations. That used x2c-TZVPPall on C and H, and the energies' basis on other atoms.", "energies": "Single points on those structures, each with a search for lower electronic states, in x2c-TZVPPall (quadruple zeta from K on) with added diffuse functions, and with no counterpoise correction. Open shells are unrestricted, and so is a singlet where that lowers it. Each species has the spin that is lowest in ωB97M-V, which is the main method. ωB97M(2) is a double hybrid.", "CCSD(T)": "On restricted Hartree–Fock orbitals, in x2c-TZVPPall, plus MP2's change on going to x2c-QZVPPall with added diffuse functions. Hf to Hg instead have cc-pwCVTZ-PP and cc-pwCVQZ-PP, with core potentials. The valence is correlated, with any shells just under it, and the rest is frozen. It isn't extrapolated to a complete basis.", "thermal_terms": "An ideal gas at 1 bar, of rigid rotors with PBE0-D3(BJ)'s unscaled harmonic vibrations. The entropy of modes under about 100 cm⁻¹ is damped by Grimme's formula. Only one conformer counts, so entropies and free energies of floppy molecules are rough. All the methods share these terms, and the spin–orbit shift.", "charges_and_bond_orders": "Intrinsic charges and spin populations come from the DFT code's own form of intrinsic atomic orbitals, and bond orders are Wiberg–Mayer indices in similar orbitals.", "spin_orbit_coupling": "Only degenerate radicals' first-order lowering is counted, from their PBE0 orbitals, or for a free atom from the DFT code's built-in PBE atom."}, "check_against_measurements": "This reaction counts as unchecked, as the check had too few cases like it. On 30 measured exchange enthalpies (nearly all the mean, per ligand, of replacing all of a centre's halides, methyls or hydrides with HF or water), ωB97M-V is off by a mean of 5 kJ/mol (11%), and passes the marks that were set beforehand.", "check_of_the_search": "Of 139 random reactions that were searched again, with 2.5 times the effort and other random starts, 0 of 263 species and 2 of 32 saddles came out over 4 kJ/mol lower. The largest fall in a barrier was 41 kJ/mol (13%). The reaction enthalpies moved by a mean of 0.1 kJ/mol (0.04%). That leaves out 1 whose repeat hadn't ended.", "products_less_reactants": {"enthalpy_at_298_K_kJ_per_mol": {"ωB97M-V": 8.6, "PBE0-D3(BJ)": 8.6, "r²SCAN-D4": 12.8, "ωB97M(2)": 10.6, "CCSD(T)": 10.3}, "agreement": "The 5 values agree on its sign. They span 4 kJ/mol, or 49% of ωB97M-V's.", "its_parts_kJ_per_mol": {"ωB97M-V electronic energy": 9.2, "spin–orbit shift": 0.0, "PBE0-D3(BJ) zero-point energy": 1.3, "heating to 298 K": -1.9}, "PBE0-D3(BJ)_entropy_at_298_K_J_per_mol_K": 15, "ωB97M-V_Gibbs_energy_at_1_bar_kJ_per_mol": {"298 K": 4, "500 K": 0, "700 K": -5}, "D3(BJ)_dispersion's_part_of_PBE0's_value_kJ_per_mol": 0.8}, "barrier": {"path": "One step, in the reactant's spin, in which one molecule of the co-reactant binds to the centre, and passes a hydrogen to the leaving ligand's donor atom. No other mechanism was searched, and one may be faster. Any complex of the two reactants isn't calculated here. Where a Lewis acid meets a base such as NH3 or H2O, the barrier from their complex can be higher by 100 kJ/mol or more.", "search": "It's the lowest found in 24 tries with the learned potential OrbMol-v2, refined in PBE0-D3(BJ). Only the potential's own saddle, which lies close by, was followed downhill to both sides.", "check_against_measurements": "This kind of step is unchecked, as the check had no such case. A check on 9 measured activation energies (of β-hydride elimination from alkyls of B, Al and Ga, and of the decay of SiH4, Si2H6 and GeH4) missed its marks, as only 5 gave a saddle in PBE0. With ωB97M-V added for such saddles, 9 of the same cases give one, and ωB97M-V is off by a mean of 10 kJ/mol (6.3%), and most on Si2H6, whose saddle lies under its products. Its changes between like molecules are 83% off, and too few are clear for a verdict.", "notes": ["The saddle lies below the separate reactants, which first bind to each other.", "In enthalpy the saddle lies below the separate products, so parting those takes more than this barrier."], "from_the_separate_reactants_to_the_saddle_without_tunnelling": {"enthalpy_at_298_K_kJ_per_mol": {"ωB97M-V": -9.0, "PBE0-D3(BJ)": -17.4, "r²SCAN-D4": -17.5, "ωB97M(2)": -7.2, "CCSD(T)": -15.2}, "agreement": "The 5 values agree on its sign. They span 10 kJ/mol, or 114% of ωB97M-V's.", "its_parts_kJ_per_mol": {"ωB97M-V electronic energy": -1.6, "spin–orbit shift": 0.0, "PBE0-D3(BJ) zero-point energy": -2.9, "heating to 298 K": -4.4}, "PBE0-D3(BJ)_entropy_at_298_K_J_per_mol_K": -144, "ωB97M-V_Gibbs_energy_at_1_bar_kJ_per_mol": {"298 K": 34, "500 K": 65, "700 K": 95}, "D3(BJ)_dispersion's_part_of_PBE0's_value_kJ_per_mol": -7.2}, "saddle_in_PBE0-D3(BJ)": {"imaginary_wavenumber_cm⁻¹": 1086, "breaking": [{"bond": "N–H", "length_Å": 1.301, "order": 0.46}, {"bond": "Zn–O", "length_Å": 2.029, "order": 0.18}], "forming": [{"bond": "O–H", "length_Å": 1.207, "order": 0.41}, {"bond": "Zn–N", "length_Å": 1.945, "order": 0.37}], "moving_hydrogen's_intrinsic_charge_e": 0.33, "centre's_intrinsic_charge_e": 1.45, "atoms_Å": "Zn 0.000 0.000 0.000; C 2.471 0.358 -1.227; O 1.619 -0.511 -0.537; H 2.035 0.734 -2.163; H 2.765 1.232 -0.629; H 3.389 -0.179 -1.489; C -0.856 3.107 0.030; O -1.026 1.738 -0.204; H -0.636 3.323 1.084; H -0.027 3.492 -0.570; H -1.758 3.662 -0.248; N -1.718 -0.238 0.881; H -1.700 0.996 0.467; H -2.404 -0.856 0.472; H -1.717 -0.394 1.879"}}, "rates": {"method": "Transition-state theory for this one path, with no tunnelling or recrossing, for a free precursor molecule in 100 Pa of the co-reactant. It's capped where the step or its reverse would outrun the collisions of hard spheres 5 Å across. Where the two bind by over about 90 kJ/mol, most of the precursor can be held as their complex, and reacts more slowly than this. It's the forward rate alone, in the high-pressure limit, so a small molecule at a reactor's pressure can be far slower, and a surface far faster. The rates aren't checked against measurements, and an error of 10 kJ/mol changes one 8-fold at 300 °C. The methods share their entropies, whose error can be tenfold too, and isn't in the spread.", "200 °C": {"log10_of_the_rate_per_s": {"ωB97M-V": 3.3, "PBE0-D3(BJ)": 4.2, "r²SCAN-D4": 4.3, "ωB97M(2)": 3.1, "CCSD(T)": 4.0}, "spread_across_methods_in_powers_of_ten": 1.1, "in_ωB97M-V": {"set_by": "the saddle", "ΔH_kJ_per_mol": -8, "log10_of_the_prefactor_of_exp(−ΔH/RT)_per_s": 2.4}}, "300 °C": {"log10_of_the_rate_per_s": {"ωB97M-V": 3.2, "PBE0-D3(BJ)": 4.0, "r²SCAN-D4": 4.0, "ωB97M(2)": 3.0, "CCSD(T)": 3.8}, "spread_across_methods_in_powers_of_ten": 0.9, "in_ωB97M-V": {"set_by": "the saddle", "ΔH_kJ_per_mol": -8, "log10_of_the_prefactor_of_exp(−ΔH/RT)_per_s": 2.5}}, "400 °C": {"log10_of_the_rate_per_s": {"ωB97M-V": 3.1, "PBE0-D3(BJ)": 3.8, "r²SCAN-D4": 3.8, "ωB97M(2)": 3.0, "CCSD(T)": 3.6}, "spread_across_methods_in_powers_of_ten": 0.8, "in_ωB97M-V": {"set_by": "the saddle", "ΔH_kJ_per_mol": -7, "log10_of_the_prefactor_of_exp(−ΔH/RT)_per_s": 2.6}}}, "species": [{"species": "Zn(OMe)2", "name": "dimethoxozinc", "formula": "C2H6O2Zn", "spin": "singlet", "starts_relaxed": {"by the learned potential": 32, "by DFT, until clearly higher": 1}, "in_PBE0-D3(BJ)": {"bonds_to_the_centre": [{"ligand": "OMe", "count": 2, "distances_Å": {"Zn–O": 1.752}, "bond_order": 0.48, "relaxed_force_constant_N_per_m": 369, "ligand's_intrinsic_charge_e": -0.71}], "angles_degrees": {"O–Zn–O": [174]}, "centre's_charge_e": {"intrinsic": 1.42, "Bader": 1.23}, "dipole_moment_D": 1.25, "highest_filled_level_eV": -7.48, "orbital_gap_eV": 6.46, "zero_point_energy_kJ_per_mol": 217.2, "entropy_at_298_K_J_per_mol_K": 368, "strongest_harmonic_infrared_bands_[cm⁻¹,km/mol]": [[692, 70], [1131, 437], [2986, 219], [3038, 110], [3071, 78]], "atoms_Å": "Zn 0.000 0.000 0.000; C 2.428 -1.155 -0.774; O 1.271 -1.205 0.018; H 2.208 -1.199 -1.848; H 3.033 -0.258 -0.591; H 3.047 -2.024 -0.530; C -1.634 2.079 0.910; O -1.383 1.075 -0.038; H -1.775 1.681 1.922; H -0.839 2.833 0.953; H -2.558 2.592 0.627"}}, {"species": "NH3", "name": "ammonia", "formula": "H3N", "smiles": "N", "spin": "singlet"}, {"species": "Zn(NH2)(OMe)", "name": "amido(methoxo)zinc", "formula": "CH5NOZn", "spin": "singlet", "starts_relaxed": {"by the learned potential": 32, "by DFT, until clearly higher": 1}, "in_PBE0-D3(BJ)": {"bonds_to_the_centre": [{"ligand": "NH2", "count": 1, "distances_Å": {"Zn–N": 1.797}, "bond_order": 0.6, "relaxed_force_constant_N_per_m": 309, "ligand's_intrinsic_charge_e": -0.64}, {"ligand": "OMe", "count": 1, "distances_Å": {"Zn–O": 1.756}, "bond_order": 0.45, "relaxed_force_constant_N_per_m": 363, "ligand's_intrinsic_charge_e": -0.73}], "angles_degrees": {"N–Zn–O": [180]}, "centre's_charge_e": {"intrinsic": 1.37, "Bader": 1.14}, "dipole_moment_D": 0.96, "highest_filled_level_eV": -7.22, "orbital_gap_eV": 6.41, "zero_point_energy_kJ_per_mol": 174.0, "entropy_at_298_K_J_per_mol_K": 337, "strongest_harmonic_infrared_bands_[cm⁻¹,km/mol]": [[459, 111], [728, 66], [1137, 214], [2981, 114], [3030, 60]], "atoms_Å": "Zn 0.000 0.000 0.000; N -0.622 -0.821 1.473; H -1.148 -1.670 1.321; H 0.056 -1.005 2.198; C 0.245 2.091 -1.855; O 0.607 0.802 -1.440; H -0.830 2.189 -2.050; H 0.525 2.865 -1.129; H 0.769 2.315 -2.790"}}, {"species": "MeOH", "name": "methanol", "formula": "CH4O", "smiles": "CO", "spin": "singlet"}], "run_times": ["search over shapes, conformers and spins, with the learned potential OrbMol-v2, 4 runs (4 to 11 atoms): 11 to 47 s each on 4 vCPUs (AMD EPYC, Intel Xeon).", "PBE0-D3(BJ) relaxations and vibrations, in the DFT code, 4 runs (4 to 11 atoms): 7 to 91 s each on 4 vCPUs (AMD EPYC).", "single points in four functionals, with PBE0's charges and bond orders, in the DFT code, 4 runs (4 to 11 atoms): 15 to 78 s each on 4 vCPUs (AMD EPYC).", "CCSD(T) in a triple-zeta basis, and MP2 in a quadruple-zeta one, in the DFT code, 2 runs (11 to 15 atoms): 43 to 166 s each on 16 vCPUs (AMD EPYC).", "CCSD(T) in a triple-zeta basis, and MP2 in a quadruple-zeta one, in the DFT code, 2 runs (4 to 6 atoms): 3 to 5 s each on 4 vCPUs (AMD EPYC).", "CCSD(T) in a triple-zeta basis, and MP2 in a quadruple-zeta one, in the DFT code (9 atoms): 36 s on 8 vCPUs (AMD EPYC).", "search for the saddle point, with the learned potential OrbMol-v2 (15 atoms): 393 s on 4 vCPUs (AMD EPYC).", "PBE0-D3(BJ) saddle search and vibrations, in the DFT code (15 atoms): 82 s on 8 vCPUs (AMD EPYC).", "single points in four functionals, with PBE0's charges and bond orders, in the DFT code (15 atoms): 67 s on 8 vCPUs (AMD EPYC)."]}